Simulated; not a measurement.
{"formula": "NaBiMgBr6", "space_group": "P-31c", "property": "refractive index and optical absorption", "method": {"name": "r²SCAN with spin–orbit coupling, by independent particles, with the shift that would give HSE06's gap without the coupling, and without excitons, local fields or phonons", "program": "dft", "known_error": "In our tests it missed 15 measured gaps of compounds of Tl, Pb or Bi by 0.4 eV on average, mostly too low, and eight refractive indices were 4% too high."}, "notes": ["Each transition is smeared by 0.1 eV, which limits how well an onset is placed.", "The remaining notes are on the crystal's structure and ground state.", "Without spin–orbit coupling, the gap in r²SCAN+rVV10 of a compound of Pb, Bi or Po can be far wider than the real one, as it is in PbTe and Bi₂Te₃.", "With spin–orbit coupling a gap in r²SCAN+rVV10 is usually too narrow, so it needn't be nearer the real one than the gap without."], "values": {"refractive_index_at_long_wavelengths": 2.07, "electronic_permittivity": 4.29, "refractive_index_at_589_nm": 2.2, "refractive_index_at_589_nm_by_polarisation": {"across c": 2.22, "along c": 2.14}, "birefringence_at_long_wavelengths": 0.066, "birefringence_at_589_nm": 0.083, "abbe_number": 9.8, "onset_of_direct_absorption_at_1_per_μm_eV": 3.37, "onset_above_band_gap_eV": 0.09, "onset_of_direct_absorption_at_10_per_μm_eV": 3.37, "direct_absorption_at_589_nm_per_μm": 0, "efficiency_of_an_ideal_solar_cell_0.5_μm_thick_by_direct_absorption_percent": 1.8}, "structure": {"cell": {"a": 7.017, "c": 12.821}, "sites": [["Na", "2b", 0, 0, 0], ["Bi", "2c", "1/3", "2/3", 0.25], ["Mg", "2d", "2/3", "1/3", 0.25], ["Br", "12i", 0.0212, 0.3618, 0.6274]], "relaxed_in": "r²SCAN+rVV10", "starting_structure": "a calculated one from the Alexandria database"}, "ground_state": {"method": "r²SCAN+rVV10", "program": "dft", "energy_above_hull_meV_per_atom": 12, "magnetic_order": "none"}, "notes_on_the_results": {"notes": ["Every transition is moved up by 0.50 eV, which without the coupling would make the least direct gap 4.45 eV, as in HSE06. The coupling narrows r²SCAN's least direct gap by 1.08 eV, to 2.87 eV, which the shift makes 3.37 eV. It narrows r²SCAN's band gap by 0.94 eV, and the same change turns the 4.22 eV in HSE06 into 3.28 eV.", "Up to 10 eV, the mean ε₂, smoothed by 0.1 eV, has peaks of 5.5 at 3.5 eV, 4.3 at 4.5 eV, 4.7 at 5.3 eV and 5.4 at 6.2 eV.", "Without the coupling, by the same functional and shift, absorption would reach 1 per μm at 4.45 eV, which is 0.23 eV above its band gap of 4.22 eV; the index at 589 nm would be 2.11; the Abbe number would be 16.8; a film's efficiency would be 0.0%."]}, "run_times": {"this_property": ["r²SCAN single point, 2 runs (18 atoms): 16 s (32 k-points) and 21 s (75 k-points) on 4 vCPUs (Intel Xeon).", "r²SCAN single point with band energies (18 atoms, 32 k-points, bands at 25 k-points): 4 s on 16 vCPUs (AMD EPYC).", "r²SCAN single point with band energies, 2 runs (18 atoms, 32 k-points): 20 s (bands at 6 k-points) and 26 s (bands at 15 k-points) on 4 vCPUs (Intel Xeon).", "HSE06 single point with band energies (18 atoms, 12 k-points, bands at 4 k-points): 15 s on 16 vCPUs (AMD EPYC).", "r²SCAN+SOC single point with band energies (18 atoms, 32 k-points, with a search for the band edges over many further k-points): 20 s on 16 vCPUs (Intel Xeon).", "r²SCAN+SOC single point with independent-particle optics (18 atoms, 48 k-points, 1,296-point k-mesh for the optics, 344 bands): 13 min on 16 vCPUs (Intel Xeon).", "r²SCAN single point with independent-particle optics (18 atoms, 48 k-points, 1,296-point k-mesh for the optics, 172 bands): 2.0 min on 16 vCPUs (Intel Xeon).", "r²SCAN single point with independent-particle optics (18 atoms, 48 k-points, 172 bands, k·p interpolation between the k-points): 2.7 min on 4 vCPUs (Intel Xeon).", "Together these used 4.4 vCPU-hours."]}}